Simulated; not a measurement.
{"formula": "C9H8MnO6", "space_group": "P2_1", "property": "orbital make-up of the electronic states", "method": {"name": "r²SCAN+rVV10, with Löwdin's projections of the states", "program": "our DFT code", "known_error": "In our tests on 61 crystals, our DFT code and VASP agreed within 0.05 eV on a centre and 1 point on a share nine times in ten, but another choice of orbitals often changes a share by 10 to 60% of itself, and typically moves a centre by 0.1 eV, or by 0.3 for an early metal's d and 0.7 for a metal's p."}, "notes": ["Our DFT code projects the states on free atoms' orbitals, made orthogonal by Löwdin's method, and our own script averages over energy, so counts and shares are approximate.", "A shell's centre is the mean energy of the middle 80% of its filled states, over all its element's atoms, and its marks are the means around their 10% and 90% points. Its count includes its share of the bonds, so a formally empty shell has one too.", "Energies are from the valence-band top, and states are counted down to −12 eV. A shell may have gaps between its marks, so its centre is a mean and needn't be a level. Weight in a distant band can pull a mark far out, and the centre too.", "The shares of the highest filled and the lowest empty state are means over any states that are degenerate with them. Those within 0.3 eV can differ, since a flatter band nearby can outweigh that state.", "The rest of the states lies in shells that aren't named, such as most elements' outer s, or in no orbital, as between the atoms. Most metals' empty p shells aren't projected on, so their neighbours' counts and shares take in part of that weight.", "The remaining notes are on the crystal's structure and ground state.", "Without a U, the gap in r²SCAN+rVV10 of a compound with moments on an open d shell can be several times too narrow.", "r²SCAN+rVV10 can choose the wrong magnetic order, or give one to a crystal that really has none."], "caution": "Some of these results are doubtful; see the notes after them.", "structure": {"cell": {"a": 5.068, "b": 9.323, "c": 9.577, "beta": 87.67}, "sites": [["Mn", "2a", 0.2191, 0.0066, 0.4474], ["H", "2a", 0.0286, 0.7923, 0.6107], ["H", "2a", 0.1215, 0.6836, 0.033], ["H", "2a", 0.2197, 0.3625, 0.4519], ["H", "2a", 0.1715, 0.6187, 0.2742], ["H", "2a", 0.1629, 0.2213, 0.1626], ["H", "2a", 0.4061, 0.7127, 0.1648], ["H", "2a", 0.4367, 0.0571, 0.0643], ["H", "2a", 0.4879, 0.9081, 0.8493], ["C", "2a", 0.0219, 0.2692, 0.9603], ["C", "2a", 0.0423, 0.3576, 0.8428], ["C", "2a", 0.1856, 0.2894, 0.0713], ["C", "2a", 0.239, 0.4644, 0.8343], ["C", "2a", 0.2863, 0.5657, 0.7151], ["C", "2a", 0.289, 0.7169, 0.2632], ["C", "2a", 0.3819, 0.3935, 0.0647], ["C", "2a", 0.4089, 0.4771, 0.9455], ["C", "2a", 0.4852, 0.7247, 0.3778], ["O", "2a", 0.046, 0.385, 0.4151], ["O", "2a", 0.095, 0.6051, 0.6415], ["O", "2a", 0.1204, 0.8403, 0.2668], ["O", "2a", 0.3633, 0.1188, 0.6165], ["O", "2a", 0.5167, 0.6127, 0.6943], ["O", "2a", 0.5077, 0.3344, 0.5453]], "relaxed_in": "r²SCAN+rVV10", "starting_structure": "a measured one from the Crystallography Open Database"}, "values": {"filled_shells": {"Mn 3d": {"electrons_per_atom": 5.2, "centre_eV": -1.59, "lower_mark_eV": -4.9, "upper_mark_eV": -0.2}, "H 1s": {"electrons_per_atom": 0.6, "centre_eV": -6.9, "lower_mark_eV": -10.0, "upper_mark_eV": -4.0}, "C 2p": {"electrons_per_atom": 2.5, "centre_eV": -6.03, "lower_mark_eV": -9.8, "upper_mark_eV": -2.1}, "O 2p": {"electrons_per_atom": 4.7, "centre_eV": -5.19, "lower_mark_eV": -9.1, "upper_mark_eV": -2.3}}, "shares_within_0.3_eV_of_the_valence_band_top_percent": {"Mn 3d": 67, "O 2p": 23, "C 2p": 5, "the rest": 5}, "shares_within_0.3_eV_of_the_conduction_band_bottom_percent": {"C 2p": 75, "O 2p": 16, "Mn 3d": 3, "H 1s": 1, "the rest": 5}, "shares_of_the_highest_filled_state_percent": {"Mn 3d": 66, "O 2p": 24, "C 2p": 5, "the rest": 5}, "shares_of_the_lowest_empty_state_percent": {"C 2p": 77, "O 2p": 14, "Mn 3d": 2, "H 1s": 1, "the rest": 5}}, "ground_state": {"method": "r²SCAN+rVV10", "program": "our DFT code", "energy_above_hull_meV_per_atom": 181, "magnetic_order": "antiferromagnetic"}, "notes_on_the_results": {"notes": ["What a shell has below the lowest energy that is counted, as in the 2s bands of N, O and F, is left out, so its count can be short. That limit may run through a band here, so the marks and centres of H 1s may depend on it.", "The remaining notes are on the crystal's structure and ground state.", "Its volume ends 8% smaller than in the measured structure from which it began. The calculation leaves out thermal and zero-point expansion."]}, "run_times": {"this_property": ["Our DFT code, r²SCAN+rVV10 single point with density of states (96 atoms, 3×3×3 k-mesh, 6×6×6 k-mesh for the density of states, spin-polarised): 11 min on 16 vCPUs (AMD EPYC)."]}}